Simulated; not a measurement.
{"series": "Core levels after adsorption of InMe3 on α-cristobalite SiO₂(101)", "what_changes": "how the surface is ended", "about": "These values are gathered from the members' own records, and the series may have further members that aren't given here. A pair of members is compared in the methods that have both. The methods disagree on it if two put it in opposite orders, each by more than any stated margin, and it's otherwise too close to tell if one is within that margin. Signs are counted likewise. A percentage is null where the mean size is within the margin. Agreement between methods doesn't show that they're right.", "quantities": [{"quantity": "In 3d5/2 binding energy from the clean face's vacuum level, in eV", "methods_and_checks": ["Plane-wave PAW DFT in VASP 6.6.1, as the difference of total energies with and without a core hole, corrected on a surface for the hole's periodic images. Each functional takes the same structure, which r²SCAN+rVV10 in our DFT code relaxed, mostly from a learned potential's proposal. Each element's binding energies are tied to one measured line, so the functionals' agreement on their size shows little, and it's their changes between members that test them. The runs have a frozen core, and on our test molecules r²SCAN's 2p shifts of Al, Si, P and S were on average 6 to 7% larger than all-electron PySCF's, by up to 0.6 eV, and some metals' were off by as large a share or more. A small shift whose initial- and final-state parts nearly cancel can be off by a larger one. A member with unlike atoms of an element gives the sort that its note names. Unless the quantity names an element, that atom can be of another element from one member to the next, as the one that binds comes first. Outside metals each face has its own zero, its vacuum level, so a change of binding energy between faces includes that of their potentials, and spectra wouldn't show it as it stands. Members can differ in their site and coverage, and their own records have the known errors."], "members": [{"member": "α-cristobalite SiO₂(101) with 4.9 single silanols per nm²", "note": "3d5/2 of In in InMe3, bonded to 3 C, and to O of the surface; its sort is unchecked against measurements", "r²SCAN": 449.49, "HSE06": 449.48, "PBEsol": 449.46}, {"member": "α-cristobalite SiO₂(101) with 2.4 OSiMe₃ and 2.4 OH per nm²", "note": "3d5/2 of In in InMe3, bonded to 3 C, and to O of the surface; its sort is unchecked against measurements", "r²SCAN": 448.7, "HSE06": 448.67, "PBEsol": 448.65}], "agreement": {"margin": 0.1, "all methods": {"on_each_member's_sign": {"agree": 2, "disagree": 0}, "on_each_pair's_order": {"agree": 1, "disagree": 0}}, "HSE06 against r²SCAN": {"on_each_member's_sign": {"agree": 2, "disagree": 0}, "on_each_pair's_order": {"agree": 1, "disagree": 0}, "mean_difference": -0.02, "mean_absolute_difference_as_percent_of_the_mean_size": 0.0, "mean_absolute_difference_in_changes_between_members_as_percent_of_their_mean_size": 2.5}, "PBEsol against r²SCAN": {"on_each_member's_sign": {"agree": 2, "disagree": 0}, "on_each_pair's_order": {"agree": 1, "disagree": 0}, "mean_difference": -0.04, "mean_absolute_difference_as_percent_of_the_mean_size": 0.0, "mean_absolute_difference_in_changes_between_members_as_percent_of_their_mean_size": 2.5}}}, {"quantity": "shift from free InMe3's In bonded to 3 C, in eV", "methods_and_checks": ["Plane-wave PAW DFT in VASP 6.6.1, as the difference of total energies with and without a core hole, corrected on a surface for the hole's periodic images. Each functional takes the same structure, which r²SCAN+rVV10 in our DFT code relaxed, mostly from a learned potential's proposal. Each element's binding energies are tied to one measured line, so the functionals' agreement on their size shows little, and it's their changes between members that test them. The runs have a frozen core, and on our test molecules r²SCAN's 2p shifts of Al, Si, P and S were on average 6 to 7% larger than all-electron PySCF's, by up to 0.6 eV, and some metals' were off by as large a share or more. A small shift whose initial- and final-state parts nearly cancel can be off by a larger one. A member with unlike atoms of an element gives the sort that its note names. Unless the quantity names an element, that atom can be of another element from one member to the next, as the one that binds comes first. Outside metals each face has its own zero, its vacuum level, so a change of binding energy between faces includes that of their potentials, and spectra wouldn't show it as it stands. Members can differ in their site and coverage, and their own records have the known errors."], "members": [{"member": "α-cristobalite SiO₂(101) with 4.9 single silanols per nm²", "note": "3d5/2 of In in InMe3, bonded to 3 C, and to O of the surface; counted from free InMe3's In bonded to 3 C; its sort is unchecked against measurements", "r²SCAN": -1.01, "HSE06": -1.01, "PBEsol": -1.04}, {"member": "α-cristobalite SiO₂(101) with 2.4 OSiMe₃ and 2.4 OH per nm²", "note": "3d5/2 of In in InMe3, bonded to 3 C, and to O of the surface; counted from free InMe3's In bonded to 3 C; its sort is unchecked against measurements", "r²SCAN": -1.8, "HSE06": -1.82, "PBEsol": -1.86}], "agreement": {"margin": 0.1, "all methods": {"on_each_member's_sign": {"agree": 2, "disagree": 0}, "on_each_pair's_order": {"agree": 1, "disagree": 0}}, "HSE06 against r²SCAN": {"on_each_member's_sign": {"agree": 2, "disagree": 0}, "on_each_pair's_order": {"agree": 1, "disagree": 0}, "mean_difference": -0.01, "mean_absolute_difference_as_percent_of_the_mean_size": 0.7, "mean_absolute_difference_in_changes_between_members_as_percent_of_their_mean_size": 2.5}, "PBEsol against r²SCAN": {"on_each_member's_sign": {"agree": 2, "disagree": 0}, "on_each_pair's_order": {"agree": 1, "disagree": 0}, "mean_difference": -0.045, "mean_absolute_difference_as_percent_of_the_mean_size": 3.2, "mean_absolute_difference_in_changes_between_members_as_percent_of_their_mean_size": 3.8}}}, {"quantity": "C 1s binding energy from the clean face's vacuum level, in eV", "methods_and_checks": ["Plane-wave PAW DFT in VASP 6.6.1, as the difference of total energies with and without a core hole, corrected on a surface for the hole's periodic images. Each functional takes the same structure, which r²SCAN+rVV10 in our DFT code relaxed, mostly from a learned potential's proposal. Each element's binding energies are tied to one measured line, so the functionals' agreement on their size shows little, and it's their changes between members that test them. The runs have a frozen core, and on our test molecules r²SCAN's 2p shifts of Al, Si, P and S were on average 6 to 7% larger than all-electron PySCF's, by up to 0.6 eV, and some metals' were off by as large a share or more. A small shift whose initial- and final-state parts nearly cancel can be off by a larger one. A member with unlike atoms of an element gives the sort that its note names. Unless the quantity names an element, that atom can be of another element from one member to the next, as the one that binds comes first. Outside metals each face has its own zero, its vacuum level, so a change of binding energy between faces includes that of their potentials, and spectra wouldn't show it as it stands. Members can differ in their site and coverage, and their own records have the known errors."], "members": [{"member": "α-cristobalite SiO₂(101) with 4.9 single silanols per nm²", "note": "1s of C in InMe3, bonded to 3 H and In; its sort is unchecked against measurements", "r²SCAN": 288.6, "HSE06": 288.62, "PBEsol": 288.68}, {"member": "α-cristobalite SiO₂(101) with 2.4 OSiMe₃ and 2.4 OH per nm²", "note": "1s of C in InMe3, bonded to 3 H and In; its sort is unchecked against measurements", "r²SCAN": 287.91, "HSE06": 287.92, "PBEsol": 287.98}], "agreement": {"margin": 0.1, "all methods": {"on_each_member's_sign": {"agree": 2, "disagree": 0}, "on_each_pair's_order": {"agree": 1, "disagree": 0}}, "HSE06 against r²SCAN": {"on_each_member's_sign": {"agree": 2, "disagree": 0}, "on_each_pair's_order": {"agree": 1, "disagree": 0}, "mean_difference": 0.015, "mean_absolute_difference_as_percent_of_the_mean_size": 0.0, "mean_absolute_difference_in_changes_between_members_as_percent_of_their_mean_size": 1.4}, "PBEsol against r²SCAN": {"on_each_member's_sign": {"agree": 2, "disagree": 0}, "on_each_pair's_order": {"agree": 1, "disagree": 0}, "mean_difference": 0.075, "mean_absolute_difference_as_percent_of_the_mean_size": 0.0, "mean_absolute_difference_in_changes_between_members_as_percent_of_their_mean_size": 1.4}}}, {"quantity": "shift from free InMe3's C bonded to 3 H and In, in eV", "methods_and_checks": ["Plane-wave PAW DFT in VASP 6.6.1, as the difference of total energies with and without a core hole, corrected on a surface for the hole's periodic images. Each functional takes the same structure, which r²SCAN+rVV10 in our DFT code relaxed, mostly from a learned potential's proposal. Each element's binding energies are tied to one measured line, so the functionals' agreement on their size shows little, and it's their changes between members that test them. The runs have a frozen core, and on our test molecules r²SCAN's 2p shifts of Al, Si, P and S were on average 6 to 7% larger than all-electron PySCF's, by up to 0.6 eV, and some metals' were off by as large a share or more. A small shift whose initial- and final-state parts nearly cancel can be off by a larger one. A member with unlike atoms of an element gives the sort that its note names. Unless the quantity names an element, that atom can be of another element from one member to the next, as the one that binds comes first. Outside metals each face has its own zero, its vacuum level, so a change of binding energy between faces includes that of their potentials, and spectra wouldn't show it as it stands. Members can differ in their site and coverage, and their own records have the known errors."], "members": [{"member": "α-cristobalite SiO₂(101) with 4.9 single silanols per nm²", "note": "1s of C in InMe3, bonded to 3 H and In; counted from free InMe3's C bonded to 3 H and In; its sort is unchecked against measurements", "r²SCAN": -0.75, "HSE06": -0.76, "PBEsol": -0.8}, {"member": "α-cristobalite SiO₂(101) with 2.4 OSiMe₃ and 2.4 OH per nm²", "note": "1s of C in InMe3, bonded to 3 H and In; counted from free InMe3's C bonded to 3 H and In; its sort is unchecked against measurements", "r²SCAN": -1.44, "HSE06": -1.47, "PBEsol": -1.49}], "agreement": {"margin": 0.1, "all methods": {"on_each_member's_sign": {"agree": 2, "disagree": 0}, "on_each_pair's_order": {"agree": 1, "disagree": 0}}, "HSE06 against r²SCAN": {"on_each_member's_sign": {"agree": 2, "disagree": 0}, "on_each_pair's_order": {"agree": 1, "disagree": 0}, "mean_difference": -0.02, "mean_absolute_difference_as_percent_of_the_mean_size": 1.8, "mean_absolute_difference_in_changes_between_members_as_percent_of_their_mean_size": 2.9}, "PBEsol against r²SCAN": {"on_each_member's_sign": {"agree": 2, "disagree": 0}, "on_each_pair's_order": {"agree": 1, "disagree": 0}, "mean_difference": -0.05, "mean_absolute_difference_as_percent_of_the_mean_size": 4.6, "mean_absolute_difference_in_changes_between_members_as_percent_of_their_mean_size": 0.0}}}, {"quantity": "shift from the substrate's own line, of a surface atom that the species has changed, in eV", "methods_and_checks": ["Plane-wave PAW DFT in VASP 6.6.1, as the difference of total energies with and without a core hole, corrected on a surface for the hole's periodic images. Each functional takes the same structure, which r²SCAN+rVV10 in our DFT code relaxed, mostly from a learned potential's proposal. Each element's binding energies are tied to one measured line, so the functionals' agreement on their size shows little, and it's their changes between members that test them. The runs have a frozen core, and on our test molecules r²SCAN's 2p shifts of Al, Si, P and S were on average 6 to 7% larger than all-electron PySCF's, by up to 0.6 eV, and some metals' were off by as large a share or more. A small shift whose initial- and final-state parts nearly cancel can be off by a larger one. A member with unlike atoms of an element gives the sort that its note names. Unless the quantity names an element, that atom can be of another element from one member to the next, as the one that binds comes first. Outside metals each face has its own zero, its vacuum level, so a change of binding energy between faces includes that of their potentials, and spectra wouldn't show it as it stands. Members can differ in their site and coverage, and their own records have the known errors."], "members": [{"member": "α-cristobalite SiO₂(101) with 4.9 single silanols per nm²", "note": "1s of surface O bonded to H and Si, and to In of the species; its sort is unchecked against measurements", "r²SCAN": 0.8, "HSE06": 0.8, "PBEsol": 0.73}, {"member": "α-cristobalite SiO₂(101) with 2.4 OSiMe₃ and 2.4 OH per nm²", "note": "1s of surface O bonded to H and Si, and to In of the species; its sort is unchecked against measurements", "r²SCAN": 0.97, "HSE06": 0.96, "PBEsol": 0.89}], "agreement": {"margin": 0.1, "all methods": {"on_each_member's_sign": {"agree": 2, "disagree": 0}, "on_each_pair's_order": {"agree": 1, "disagree": 0}}, "HSE06 against r²SCAN": {"on_each_member's_sign": {"agree": 2, "disagree": 0}, "on_each_pair's_order": {"agree": 1, "disagree": 0}, "mean_difference": -0.005, "mean_absolute_difference_as_percent_of_the_mean_size": 0.6, "mean_absolute_difference_in_changes_between_members_as_percent_of_their_mean_size": 5.9}, "PBEsol against r²SCAN": {"on_each_member's_sign": {"agree": 2, "disagree": 0}, "on_each_pair's_order": {"agree": 1, "disagree": 0}, "mean_difference": -0.075, "mean_absolute_difference_as_percent_of_the_mean_size": 8.5, "mean_absolute_difference_in_changes_between_members_as_percent_of_their_mean_size": 5.9}}}]}